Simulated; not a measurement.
{"formula": "Ca2Ti7O16", "space_group": "R-3", "property": "shifts of the vibrations at Γ with pressure", "method": {"name": "harmonic modes at Γ, from force constants by perturbation theory in r²SCAN, in cells with 2% less and more volume, with the shape and atoms relaxed", "program": "The DFT code, with our own scripts for the modes and their slopes", "known_error": "In our tests on 14 insulators without moments, half of 62 measured slopes, all under 10 cm⁻¹ per GPa, were met within 0.4, and nine in ten within 1.1."}, "notes": ["A Grüneisen parameter is −d ln ν/d ln V, and a slope is that times the frequency over the bulk modulus, both at zero pressure and 0 K.", "In our tests, two codes' Grüneisen parameters differed by up to 0.15 for lines above 170 cm⁻¹, and mostly by up to 0.4 for those from 90 to 150, and none under 90 was compared. For a line near 90 cm⁻¹ that pressure softens fast, they were −5.9 and −4.4.", "Polar modes are taken at their transverse frequencies.", "The remaining notes are on the crystal's structure and ground state.", "The gap in r²SCAN is typically 20 to 30% too narrow, by our tests."], "values": {"highest_mode_slope_cm-1_per_GPa": 5.0, "highest_mode_gruneisen_parameter": 1.28, "least_gruneisen_parameter_of_modes_from_50_cm-1": 0.75, "modes": [{"frequency_cm-1": 102, "symmetry": "Au", "allowed_in": "infrared", "gruneisen_parameter": 12.5, "slope_cm-1_per_GPa": 6.1, "kinetic_energy_and_motion": "Ti 66%, O 23%"}, {"frequency_cm-1": 127, "symmetry": "Eu", "allowed_in": "infrared", "gruneisen_parameter": 8.4, "slope_cm-1_per_GPa": 5.1, "kinetic_energy_and_motion": "Ti 80%, O 17%"}, {"frequency_cm-1": 155, "symmetry": "Eu", "allowed_in": "infrared", "gruneisen_parameter": 1.8, "slope_cm-1_per_GPa": 1.3, "kinetic_energy_and_motion": "Ca 54%, Ti 29%, O 17%"}, {"frequency_cm-1": 167, "symmetry": "Ag", "allowed_in": "Raman", "gruneisen_parameter": 2.6, "slope_cm-1_per_GPa": 2.1, "kinetic_energy_and_motion": "O 44%, Ca 37%, Ti 19%"}, {"frequency_cm-1": 168, "symmetry": "Eg", "allowed_in": "Raman", "gruneisen_parameter": 2.4, "slope_cm-1_per_GPa": 1.9, "kinetic_energy_and_motion": "Ti 76%, O 24%"}, {"frequency_cm-1": 199, "symmetry": "Au", "allowed_in": "infrared", "gruneisen_parameter": 3.79, "slope_cm-1_per_GPa": 3.6, "kinetic_energy_and_motion": "O 73%, Ti 27%"}, {"frequency_cm-1": 200, "symmetry": "Eg", "allowed_in": "Raman", "gruneisen_parameter": 2.0, "slope_cm-1_per_GPa": 1.9, "kinetic_energy_and_motion": "Ti 48%, Ca 31%, O 21%"}, {"frequency_cm-1": 219, "symmetry": "Eg", "allowed_in": "Raman", "gruneisen_parameter": 3.2, "slope_cm-1_per_GPa": 3.4, "kinetic_energy_and_motion": "O 47%, Ca 29%, Ti 24%"}, {"frequency_cm-1": 225, "symmetry": "Eu", "allowed_in": "infrared", "gruneisen_parameter": 2.2, "slope_cm-1_per_GPa": 2.4, "kinetic_energy_and_motion": "O 52%, Ti 27%, Ca 21%"}, {"frequency_cm-1": 233, "symmetry": "Ag", "allowed_in": "Raman", "gruneisen_parameter": 2.06, "slope_cm-1_per_GPa": 2.3, "kinetic_energy_and_motion": "Ca 51%, O 36%"}, {"frequency_cm-1": 242, "symmetry": "Ag", "allowed_in": "Raman", "gruneisen_parameter": 2.01, "slope_cm-1_per_GPa": 2.3, "kinetic_energy_and_motion": "Ti 54%, O 46%"}, {"frequency_cm-1": 249, "symmetry": "Au", "allowed_in": "infrared", "gruneisen_parameter": 3.07, "slope_cm-1_per_GPa": 3.7, "kinetic_energy_and_motion": "Ca 54%, O 24%, Ti 22%"}, {"frequency_cm-1": 262, "symmetry": "Eg", "allowed_in": "Raman", "gruneisen_parameter": 1.71, "slope_cm-1_per_GPa": 2.1, "kinetic_energy_and_motion": "O 41%, Ti 33%, Ca 25%"}, {"frequency_cm-1": 286, "symmetry": "Au", "allowed_in": "infrared", "gruneisen_parameter": 2.09, "slope_cm-1_per_GPa": 2.9, "kinetic_energy_and_motion": "O 69%, Ti 24%"}, {"frequency_cm-1": 287, "symmetry": "Ag", "allowed_in": "Raman", "gruneisen_parameter": 1.44, "slope_cm-1_per_GPa": 2.0, "kinetic_energy_and_motion": "Ti 55%, O 41%"}, {"frequency_cm-1": 293, "symmetry": "Eu", "allowed_in": "infrared", "gruneisen_parameter": 1.8, "slope_cm-1_per_GPa": 2.5, "kinetic_energy_and_motion": "O 74%, Ti 22%"}, {"frequency_cm-1": 307, "symmetry": "Au", "allowed_in": "infrared", "gruneisen_parameter": 1.16, "slope_cm-1_per_GPa": 1.7, "kinetic_energy_and_motion": "O 74%, Ti 16%"}, {"frequency_cm-1": 315, "symmetry": "Eu", "allowed_in": "infrared", "gruneisen_parameter": 1.95, "slope_cm-1_per_GPa": 2.9, "kinetic_energy_and_motion": "O 58%, Ti 40%"}, {"frequency_cm-1": 317, "symmetry": "Eg", "allowed_in": "Raman", "gruneisen_parameter": 1.08, "slope_cm-1_per_GPa": 1.6, "kinetic_energy_and_motion": "O 59%, Ti 30%"}, {"frequency_cm-1": 321, "symmetry": "Eu", "allowed_in": "infrared", "gruneisen_parameter": 1.68, "slope_cm-1_per_GPa": 2.6, "kinetic_energy_and_motion": "O 69%, Ti 28%"}, {"frequency_cm-1": 341, "symmetry": "Ag", "allowed_in": "Raman", "gruneisen_parameter": 1.85, "slope_cm-1_per_GPa": 3.0, "kinetic_energy_and_motion": "O 70%, Ti 25%"}, {"frequency_cm-1": 355, "symmetry": "Eg", "allowed_in": "Raman", "gruneisen_parameter": 1.2, "slope_cm-1_per_GPa": 2.0, "kinetic_energy_and_motion": "O 71%, Ti 26%"}, {"frequency_cm-1": 364, "symmetry": "Au", "allowed_in": "infrared", "gruneisen_parameter": 1.9, "slope_cm-1_per_GPa": 3.3, "kinetic_energy_and_motion": "Ti 52%, O 48%"}, {"frequency_cm-1": 365, "symmetry": "Ag", "allowed_in": "Raman", "gruneisen_parameter": 1.26, "slope_cm-1_per_GPa": 2.2, "kinetic_energy_and_motion": "O 69%, Ti 29%"}, {"frequency_cm-1": 379, "symmetry": "Au", "allowed_in": "infrared", "gruneisen_parameter": 1.53, "slope_cm-1_per_GPa": 2.8, "kinetic_energy_and_motion": "Ti 52%, O 44%"}, {"frequency_cm-1": 392, "symmetry": "Eu", "allowed_in": "infrared", "gruneisen_parameter": 1.42, "slope_cm-1_per_GPa": 2.7, "kinetic_energy_and_motion": "O 59%, Ti 41%; stretches Ti–O"}, {"frequency_cm-1": 393, "symmetry": "Ag", "allowed_in": "Raman", "gruneisen_parameter": 1.28, "slope_cm-1_per_GPa": 2.4, "kinetic_energy_and_motion": "O 95%"}, {"frequency_cm-1": 401, "symmetry": "Eg", "allowed_in": "Raman", "gruneisen_parameter": 1.28, "slope_cm-1_per_GPa": 2.5, "kinetic_energy_and_motion": "O 96%"}, {"frequency_cm-1": 433, "symmetry": "Au", "allowed_in": "infrared", "gruneisen_parameter": 0.95, "slope_cm-1_per_GPa": 2.0, "kinetic_energy_and_motion": "O 64%, Ti 36%"}, {"frequency_cm-1": 443, "symmetry": "Eu", "allowed_in": "infrared", "gruneisen_parameter": 1.66, "slope_cm-1_per_GPa": 3.5, "kinetic_energy_and_motion": "Ti 53%, O 47%; stretches Ti–O"}, {"frequency_cm-1": 444, "symmetry": "Eg", "allowed_in": "Raman", "gruneisen_parameter": 1.41, "slope_cm-1_per_GPa": 3.0, "kinetic_energy_and_motion": "O 54%, Ti 45%; stretches Ti–O"}, {"frequency_cm-1": 481, "symmetry": "Eu", "allowed_in": "infrared", "gruneisen_parameter": 1.08, "slope_cm-1_per_GPa": 2.5, "kinetic_energy_and_motion": "O 85%, Ti 15%; stretches Ti–O"}, {"frequency_cm-1": 483, "symmetry": "Eg", "allowed_in": "Raman", "gruneisen_parameter": 1.67, "slope_cm-1_per_GPa": 3.9, "kinetic_energy_and_motion": "O 91%; stretches Ti–O"}, {"frequency_cm-1": 491, "symmetry": "Ag", "allowed_in": "Raman", "gruneisen_parameter": 1.26, "slope_cm-1_per_GPa": 3.0, "kinetic_energy_and_motion": "O 59%, Ti 41%"}, {"frequency_cm-1": 492, "symmetry": "Au", "allowed_in": "infrared", "gruneisen_parameter": 1.14, "slope_cm-1_per_GPa": 2.7, "kinetic_energy_and_motion": "O 92%"}, {"frequency_cm-1": 518, "symmetry": "Ag", "allowed_in": "Raman", "gruneisen_parameter": 0.75, "slope_cm-1_per_GPa": 1.9, "kinetic_energy_and_motion": "O 87%"}, {"frequency_cm-1": 523, "symmetry": "Au", "allowed_in": "infrared", "gruneisen_parameter": 1.14, "slope_cm-1_per_GPa": 2.9, "kinetic_energy_and_motion": "O 71%, Ti 29%"}, {"frequency_cm-1": 542, "symmetry": "Au", "allowed_in": "infrared", "gruneisen_parameter": 1.1, "slope_cm-1_per_GPa": 2.9, "kinetic_energy_and_motion": "O 98%; stretches Ti–O"}, {"frequency_cm-1": 546, "symmetry": "Eg", "allowed_in": "Raman", "gruneisen_parameter": 1.97, "slope_cm-1_per_GPa": 5.2, "kinetic_energy_and_motion": "O 98%; stretches Ti–O"}, {"frequency_cm-1": 547, "symmetry": "Eu", "allowed_in": "infrared", "gruneisen_parameter": 1.56, "slope_cm-1_per_GPa": 4.1, "kinetic_energy_and_motion": "O 89%; stretches Ti–O"}, {"frequency_cm-1": 560, "symmetry": "Ag", "allowed_in": "Raman", "gruneisen_parameter": 0.87, "slope_cm-1_per_GPa": 2.3, "kinetic_energy_and_motion": "O 67%, Ti 33%"}, {"frequency_cm-1": 618, "symmetry": "Ag", "allowed_in": "Raman", "gruneisen_parameter": 1.3, "slope_cm-1_per_GPa": 3.9, "kinetic_energy_and_motion": "O 97%; stretches Ti–O"}, {"frequency_cm-1": 628, "symmetry": "Eg", "allowed_in": "Raman", "gruneisen_parameter": 1.5, "slope_cm-1_per_GPa": 4.5, "kinetic_energy_and_motion": "O 97%; stretches Ti–O"}, {"frequency_cm-1": 629, "symmetry": "Eu", "allowed_in": "infrared", "gruneisen_parameter": 1.42, "slope_cm-1_per_GPa": 4.3, "kinetic_energy_and_motion": "O 96%; stretches Ti–O"}, {"frequency_cm-1": 663, "symmetry": "Au", "allowed_in": "infrared", "gruneisen_parameter": 0.9, "slope_cm-1_per_GPa": 2.9, "kinetic_energy_and_motion": "O 81%, Ti 16%; stretches Ti–O"}, {"frequency_cm-1": 734, "symmetry": "Eu", "allowed_in": "infrared", "gruneisen_parameter": 1.34, "slope_cm-1_per_GPa": 4.7, "kinetic_energy_and_motion": "O 99%; stretches Ti–O"}, {"frequency_cm-1": 756, "symmetry": "Eg", "allowed_in": "Raman", "gruneisen_parameter": 1.24, "slope_cm-1_per_GPa": 4.5, "kinetic_energy_and_motion": "O 99%; stretches Ti–O"}, {"frequency_cm-1": 808, "symmetry": "Ag", "allowed_in": "Raman", "gruneisen_parameter": 1.28, "slope_cm-1_per_GPa": 5.0, "kinetic_energy_and_motion": "O 91%; stretches Ti–O"}], "bulk_modulus_GPa": 209, "percent_change_of_axes_for_1_percent_of_volume": {"a": 0.35, "c": 0.3}}, "structure": {"cell": {"a": 6.033, "c": 24.752}, "sites": [["Ca", "6c", 0, 0, 0.3327], ["Ti", "3a", 0, 0, 0], ["Ti", "18f", 0.0006, 0.3767, 0.1157], ["O", "6c", 0, 0, 0.2341], ["O", "6c", 0, 0, 0.428], ["O", "18f", 0.0087, 0.7285, 0.9573], ["O", "18f", 0.0186, 0.7327, 0.1367]], "relaxed_in": "r²SCAN", "starting_structure": "a guess, made by putting other elements into another crystal's structure, and relaxing or resizing it with learned potentials"}, "ground_state": {"method": "r²SCAN", "program": "dft", "energy_above_hull_meV_per_atom": 43, "magnetic_order": "none"}, "notes_on_the_results": {"notes": ["A separate calculation of its harmonic spectrum, by frozen waves, found no imaginary mode at its own wavevectors."]}, "run_times": {"this_property": ["r²SCAN relaxation in a fixed cell, 5 runs (25 atoms, 196 k-points): from 14 s (2 steps) to 28 s (5 steps) on 16 vCPUs (AMD EPYC), summing to 97 s.", "r²SCAN DFPT Γ-point phonons with their ground state, 3 runs (25 atoms, 49 k-points): 30 to 62 s each on 16 vCPUs, summing to 2.5 min.", "Together these used 66 vCPU-minutes."]}}